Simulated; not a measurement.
{"formula": "Pb3O4", "space_group": "P4_2/mbc", "property": "point defect", "of": {"defect": "F on O's site", "site": ["O", "8h", 0.0945, 0.6342, 0]}, "method": {"name": "DD-RSH-CAM supercell at one k-point, with the atoms held where r²SCAN left them after a search in PBEsol, and corrected for its size", "program": "VASP 6.6.1, with our DFT code for the band gap and the permittivities, and pydefect 0.10.1 for the correction", "known_error": "Seventeen donors' levels were 0.19 eV from measured ones on average, but the six deeper than 0.1 eV were 0.4 off and the worst 1.7."}, "notes": ["VASP then ran DD-RSH-CAM on four of the defect's structures and on the perfect cell, with the atoms held. Those are the states that were stable in r²SCAN or might become so, and the hybrid hasn't tested any other charge. The valence-band top is the perfect cell's highest level, moved by r²SCAN's step from its k-point to the true top, and the gap of 2.7 eV is DD-RSH-CAM's by our DFT code. These values leave out spin–orbit coupling, which narrows the ground state's gap by 0.04 eV. DD-RSH-CAM's share of exact exchange falls from 100% at short range to 19% at long range, which is the inverse of the crystal's electronic permittivity, and is half way between at 0.4 Å.", "Only the nearest neighbours are listed, so longer bonds may be left out.", "In our tests on nine oxides of Zn, Cd or main-group metals, DD-RSH-CAM's gap was always wider than the measured one, by 0.7 eV on average. So this gap may be too wide, and levels may lie nearer one edge or both than is given.", "The remaining notes are on the crystal's structure and ground state.", "The gap in r²SCAN is typically 20 to 30% too narrow, by our tests."], "caution": "Some of these results are doubtful; see the notes after them.", "values": {"host_band_gap_eV": 2.74, "stable_charges": null, "transition_levels": [{"charges": "+1/-1", "above_valence_band_eV": null, "below_conduction_band_eV": null}]}, "structure": {"cell": {"a": 8.902, "c": 6.631}, "sites": [["Pb", "4d", 0, 0.5, 0.25], ["Pb", "8h", 0.1453, 0.1641, 0], ["O", "8g", 0.3289, 0.8289, 0.25], ["O", "8h", 0.0945, 0.6342, 0]], "relaxed_in": "r²SCAN", "starting_structure": "a measured one from the Crystallography Open Database"}, "ground_state": {"method": "r²SCAN", "program": "our DFT code", "energy_above_hull_meV_per_atom": 0, "magnetic_order": "none"}, "notes_on_the_results": {"notes": ["Charges from +1 to −1 were calculated, in a supercell of 56 atoms whose images lie 11.1 Å apart. There, at one mean-value k-point, away from Γ, VASP relaxed ten defect structures with PBEsol, and then, with r²SCAN, the best at each charge that the defect held. A relaxation stops, often at its first step in the second functional, once it is predicted to gain under 4 meV more in the first or 8 meV in the second, and that gain is counted. One that runs out of steps may have up to 50 meV left. The size correction (after Kumagai and Oba) uses a static permittivity of 14.4 to 16.2 by axis. Of two sites it is on the one that is lowest at a charge of +1, by 0.05 eV in PBEsol. Its other charges were started only there, and on another site its levels may differ.", "As the Fermi level rises through the gap, the defect's charge seems to go from +1 to −1. (+1/−1) isn't settled: at a charge of 0, the study in r²SCAN, with self-interaction taken out, traps its electron, and the hybrid binds it less than that study does, and by under 0.6 eV if at all, on a structure from that study. Whatever that state's energy, the charges +1 and −1 cross 2.37 eV above the valence-band top and 0.37 eV below the conduction-band bottom, so the donor level is at least that deep. The charge of −1 may not be stable at all, since the state at a charge of 0 may lie lower.", "Counting from the valence-band top, the study from r²SCAN's energies, in HSE06's gap of 2.1 eV, has (+1/0) at 1.66 eV; (0/−1) unsettled at 1.82 eV. That puts (+1/0) 0.43 eV below HSE06's conduction-band bottom. That study's energy at a charge of 0 isn't plain r²SCAN's, whose self-interaction tends to spread a carrier. The trapped electron's energy is taken from its orbital, as calculated in the same structure without that carrier. Not all of that study's levels are settled.", "At a charge of +1, it has 3 Pb at 2.34 to 2.53 Å, where O had 3 Pb at 2.21 to 2.33 Å. At a charge of −1, it has 3 Pb at 2.31 to 2.73 Å and 2 O at 2.74 to 2.79 Å, where O had 4 Pb at 2.21 to 2.79 Å and 1 O at 2.91 Å (of which 1 Pb is now 2.83 Å away), and lies 0.9 Å off the site.", "With self-interaction taken out, the study in r²SCAN traps an electron 0.43 eV from the conduction-band bottom, at a charge of 0. Methods can differ by half an eV or more on such a carrier, even on one structure.", "These further numbers aren't settled. A state at a charge of 0 isn't counted, since a carrier is bound less than in r²SCAN with its self-interaction taken out. If it is counted, then by DD-RSH-CAM's own states, at +1, 0 and −1, the metastable (+1/0) lies 0.18 eV below the conduction-band bottom."]}, "run_times": {"this_property": ["Our DFT code, r²SCAN DFPT permittivity and Born charges with their ground state (28 atoms, 36 k-points, further k-points of its own for the field's response): 29 s on 16 vCPUs (AMD EPYC).", "Our DFT code, RPA@r²SCAN dielectric matrix at one q-point with its ground state (28 atoms, 2 k-points, 2,192 empty bands, 100 eV screening cutoff): 1.9 min on 16 vCPUs (AMD EPYC).", "Our DFT code, DD-RSH-CAM single point (28 atoms, 16 k-points): 77 s on 16 vCPUs (AMD EPYC).", "Our DFT code, r²SCAN single point (28 atoms, 16 k-points): 15 s on 4 vCPUs (Intel Xeon 6975P-C).", "Our DFT code, HSE06 single point (28 atoms, 16 k-points): 82 s on 16 vCPUs (AMD EPYC).", "Our DFT code, r²SCAN single point with band energies (28 atoms, 54 k-points, bands at 4 k-points): 45 s on 4 vCPUs (Intel Xeon Platinum 8375C).", "Our DFT code, r²SCAN DFPT Γ-point phonons, permittivity and Born charges with their ground state (28 atoms, 36 k-points, further k-points of its own for the field's response): 6.3 min on 4 vCPUs (Intel Xeon 6975P-C).", "pydefect, finite-size charge corrections, 18 runs: 2 to 3 s each on 4 vCPUs, summing to 41 s.", "Its runs, timed or not, include those on the perfect crystal, and the semilocal search for the defect's structures."]}}